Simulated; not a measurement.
{"formula": "CsCl", "space_group": "Pm-3m", "property": "the elastic constants, and the bulk, shear and Young's moduli, in a hybrid", "method": {"name": "small strains in a hybrid, starting from the crystal as relaxed in HSEsol", "program": "dft", "run_in": "HSEsol", "as_run": ["The DFT code strained the relaxed crystal in HSEsol. Its stresses are corrected for a coarse k-mesh by runs of r²SCAN."], "in_general": "The crystal is strained slightly along each independent direction, in the hybrid that relaxed it and its own magnetic order. Each cell's atoms are relaxed on a coarse k-mesh, and r²SCAN's change of stress on a fine one corrects for that, except in a magnetic or correlated insulator, or where a strain nearly closes r²SCAN's gap. The moduli are Hill's means at 0 K. The DFT code relaxes the crystal and each strained cell's atoms, and gives the stresses. Our own scripts combine them and fit the constants."}, "notes": ["The DFT code strained the relaxed crystal in HSEsol. Its stresses are corrected for a coarse k-mesh by runs of r²SCAN."], "structure": {"cell": {"a": 4.073}, "sites": [["Cs", "1a", 0, 0, 0], ["Cl", "1b", 0.5, 0.5, 0.5]], "relaxed_in": "HSEsol", "starting_structure": "a measured one from the Crystallography Open Database"}, "values": {"bulk_modulus_in_GPa": 19, "shear_modulus_in_GPa": 11, "Young's_modulus_in_GPa": 28}, "notes_on_the_results": {"notes": ["Elastic constants in GPa (atoms relaxed under strains of about 1%): C₁₁ = 38.5, C₁₂ = 9.1, C₄₄ = 9.2.", "A polycrystal, by Hill's mean: bulk modulus 18.9 GPa, shear modulus 11.1 GPa, Young's modulus 27.8 GPa, Poisson's ratio 0.25.", "Held at the hybrid's lattice and not its own, and with its atoms relaxed, r²SCAN gives a bulk modulus of 23.5 GPa and a shear modulus of 13.2 GPa."]}, "run_times": {"this_calculation": ["r²SCAN relaxation in a fixed cell for the elastic constants, 3 runs (2 atoms, 256 k-points, 1 step): 1 to 2 s each on 4 vCPUs (AMD EPYC), summing to 5 s.", "HSEsol relaxation in a fixed cell for the elastic constants, 2 runs (2 atoms, 54 k-points, 1 step): 4 to 5 s each on 16 vCPUs (AMD EPYC).", "r²SCAN single point for the elastic constants, 4 runs (2 atoms): from 1 s (54 k-points) to 2 s (256 k-points) on 4 vCPUs (AMD EPYC), summing to 6 s.", "Together these used 3.1 vCPU-minutes."]}}